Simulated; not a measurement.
{"formula": "KBaYB6O12", "space_group": "R3", "property": "electric field gradients and quadrupole couplings", "method": {"name": "r²SCAN", "program": "dft", "known_error": "In our tests on 74 crystals, 83 quadrupole couplings of various elements lay typically 10% from the measured ones, and within 25% four times in five, though small ones can be far off."}, "notes": ["The gradients are for atoms at rest. Vzz is the tensor's principal value of largest size. A coupling is the size of eQVzz/h, for the isotope's tabulated quadrupole moment Q (Stone, IAEA, INDC(NDS)-0833, 2021). A site's number counts its element's sites in the structure's order.", "The remaining notes are on the crystal's structure and ground state.", "The gap in r²SCAN is typically 20 to 30% too narrow, by our tests."], "structure": {"cell": {"a": 7.197, "c": 17.538}, "sites": [["K", "3a", 0, 0, -0.0031], ["Ba", "3a", 0, 0, 0.4191], ["Y", "3a", 0, 0, 0.2084], ["B", "9b", 0.0445, 0.2159, 0.7957], ["B", "9b", 0.1689, 0.7205, 0.2936], ["O", "9b", 0.0139, 0.7695, 0.2931], ["O", "9b", 0.0525, 0.2122, 0.6269], ["O", "9b", 0.0799, 0.4149, 0.798], ["O", "9b", 0.1667, 0.7095, 0.4613]], "relaxed_in": "r²SCAN", "starting_structure": "a calculated one from the Materials Project"}, "values": {"sites": {"K": {"Vzz_1e21_V_per_m2": 2.0, "asymmetry": 0.0, "isotope": "39K", "quadrupole_coupling_size_MHz": 2.91, "highest_NQR_line_MHz": 1.46}, "Ba": {"Vzz_1e21_V_per_m2": 7.24, "asymmetry": 0.0, "isotope": "137Ba", "quadrupole_coupling_size_MHz": 41.3, "highest_NQR_line_MHz": 20.7}, "Y": {"Vzz_1e21_V_per_m2": -6.71, "asymmetry": 0.0}, "B1": {"Vzz_1e21_V_per_m2": 2.58, "asymmetry": 0.59, "Vzz_axis": "along c", "isotope": "11B", "quadrupole_coupling_size_MHz": 2.53, "highest_NQR_line_MHz": 1.34}, "B2": {"Vzz_1e21_V_per_m2": 2.63, "asymmetry": 0.54, "Vzz_axis": "along c", "isotope": "11B", "quadrupole_coupling_size_MHz": 2.59, "highest_NQR_line_MHz": 1.35}, "O1": {"Vzz_1e21_V_per_m2": -6.47, "asymmetry": 0.37, "isotope": "17O", "quadrupole_coupling_size_MHz": 4.0, "highest_NQR_line_MHz": 1.17}, "O2": {"Vzz_1e21_V_per_m2": 7.73, "asymmetry": 0.59, "isotope": "17O", "quadrupole_coupling_size_MHz": 4.78, "highest_NQR_line_MHz": 1.36}, "O3": {"Vzz_1e21_V_per_m2": -5.93, "asymmetry": 0.45, "isotope": "17O", "quadrupole_coupling_size_MHz": 3.67, "highest_NQR_line_MHz": 1.06}, "O4": {"Vzz_1e21_V_per_m2": 7.77, "asymmetry": 0.42, "isotope": "17O", "quadrupole_coupling_size_MHz": 4.81, "highest_NQR_line_MHz": 1.4}}}, "ground_state": {"method": "r²SCAN", "program": "dft", "energy_above_hull_meV_per_atom": 17, "magnetic_order": "none"}, "notes_on_the_results": {"notes": ["By Löwdin's projections, B1's p orbital along the axis of Vzz holds 0.53 electrons, and the two across it 0.63 each on average; B2's p orbital along the axis of Vzz holds 0.53 electrons, and the two across it 0.63 each on average. These counts move charge from anions to cations, so they compare only between sites with like neighbours, and to about 0.03 electron. In our tests an imbalance of under 0.2 electron followed the gradient poorly."]}, "run_times": {"this_property": ["r²SCAN single point with electric field gradients (21 atoms, 162 k-points): 20 s on 16 vCPUs (Intel Xeon).", "r²SCAN single point (21 atoms, 162 k-points): 13 s on 16 vCPUs (Intel Xeon).", "Together these used 8.8 vCPU-minutes."]}}